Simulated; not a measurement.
{"formula": "La5Ru3", "space_group": "P-1", "property": "orbital make-up of the electronic states", "method": {"name": "r²SCAN, with Löwdin's projections of the states", "program": "our DFT code", "known_error": "In our tests on 61 crystals, our DFT code and VASP agreed within 0.05 eV on a centre and 1 point on a share nine times in ten, but another choice of orbitals often changes a share by 10 to 60% of itself, and typically moves a centre by 0.1 eV, or by 0.3 for an early metal's d and 0.7 for a metal's p."}, "notes": ["Our DFT code projects the states on free atoms' orbitals, made orthogonal by Löwdin's method, and our own script averages over energy, so counts and shares are approximate.", "A shell's centre is the mean energy of the middle 80% of its filled states, over all its element's atoms, and its marks are the means around their 10% and 90% points. Its count includes its share of the bonds, so a formally empty shell has one too.", "Energies are from the Fermi level, and states are counted down to −12 eV, or −17 for La 5d. A shell may have gaps between its marks, so its centre is a mean and needn't be a level. Weight in a distant band can pull a mark far out, and the centre too.", "Densities of states are of both spins, and are converged to about 5%, except beside narrow peaks and in dips. Those at the Fermi level are averaged over about 0.1 eV, so beside a steep edge they take in its tail.", "The rest of the states lies in shells that aren't named, such as most elements' outer s, or in no orbital, as between the atoms. Most metals' empty p shells aren't projected on, so their neighbours' counts and shares take in part of that weight.", "The d shell of La is wide enough to take in part of the neighbours' states, so its weight in the filled states and at the Fermi level can be too high.", "The f shell of La is empty in the free atom, so its count is mixed in from other states, and its weight in the filled states and at the Fermi level depends much on the projection."], "caution": "The crystal's structure or ground state is in some doubt; see the notes after the results.", "values": {"filled_shells": {"La 5d": {"electrons_per_atom": 2.2, "centre_eV": -1.87, "lower_mark_eV": -3.0, "upper_mark_eV": -0.4}, "La 4f": {"electrons_per_atom": 0.2, "centre_eV": -1.57, "lower_mark_eV": -2.6, "upper_mark_eV": -0.4}, "Ru 4d": {"electrons_per_atom": 7.4, "centre_eV": -1.92, "lower_mark_eV": -2.8, "upper_mark_eV": -1.1}}, "states_at_the_fermi_level_per_eV_per_atom": 0.75, "mean_states_per_eV_per_atom_in_ranges_from_the_fermi_level": {"−1.5 to 0 eV": 1.0, "−0.3 to 0 eV": 0.72, "0 to 0.3 eV": 0.78, "0 to 1.5 eV": 1.0}, "shares_at_the_fermi_level_percent": {"La 5d": 59, "Ru 4d": 18, "La 4f": 5, "the rest": 18}, "states_at_the_fermi_level_per_eV_per_atom_of_its_element": {"La 5d": 0.7, "La 4f": 0.061, "Ru 4d": 0.37}}, "structure": {"cell": {"a": 6.472, "b": 7.561, "c": 9.082, "alpha": 88.36, "beta": 78.72, "gamma": 81.21}, "sites": [["La", "2i", 0.0158, 0.2989, 0.3472], ["La", "2i", 0.1144, 0.834, 0.2413], ["La", "2i", 0.2694, 0.4194, 0.9618], ["La", "2i", 0.4028, 0.8855, 0.8104], ["La", "2i", 0.4415, 0.288, 0.5658], ["Ru", "2i", 0.0483, 0.177, 0.0288], ["Ru", "2i", 0.2465, 0.0047, 0.5047], ["Ru", "2i", 0.3954, 0.49, 0.2711]], "relaxed_in": "r²SCAN", "starting_structure": "a calculated one from the Alexandria database"}, "ground_state": {"method": "r²SCAN", "program": "our DFT code", "energy_above_hull_meV_per_atom": 33, "magnetic_order": "none"}, "notes_on_the_results": {"notes": ["Within 1.5 eV of the Fermi level the density of states, per eV and atom and averaged over about 0.1 eV, is highest (2.23) at the lower end of that range. Within 1.5 eV of the Fermi level it is lowest (0.49) at −0.80 eV.", "The remaining notes are on the crystal's structure and ground state.", "Started from a learned potential's guess instead, DFT relaxes the crystal into another form, with space group P-1 and 27.23 Å³ per atom, which is 4 meV per atom lower."]}, "run_times": {"this_property": ["Our DFT code, r²SCAN single point with density of states (16 atoms, 120 k-points, 792-point k-mesh for the density of states): 3.1 min on 16 vCPUs (AMD EPYC)."]}}